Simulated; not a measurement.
{"formula": "Ba6Pt2In", "space_group": "C2/m", "property": "relaxed structure and formation energy", "method": {"name": "r²SCAN", "program": "our DFT code", "known_error": "On alloys and other crystals with few anions or none in our tests, it missed measured formation enthalpies by 0.05 eV per atom and volumes by 1.5% on average. Its competing phases and elements may have used any of our builds. Put on one zero, their energies agreed within 0.13 meV per atom in nine of ten, but about one magnetic run in fifty ended in another state."}, "notes": ["The values with spin–orbit coupling rest on a further run, with no atom moved and the spins started along c. All the others leave it out. In our tests on six compounds, our DFT code and VASP differed by 0.01 eV per atom on average in the coupling's effect on the formation energy.", "The hull is built from a list of measured and predicted phases of these elements, in the same method. Most of those were relaxed by a learned potential and then loosely by DFT, which in a few left the potential's cell as it was.", "In our tests the cohesive energies of 22 transition metals missed by 0.4 eV per atom on average, and a compound carries its elements' errors in proportion.", "The states at the Fermi level are averaged over about 0.1 eV.", "A label such as Ba1 counts that element's sites, in the structure's order.", "The formation energy is relative to bcc Ba, fcc Pt and tetragonal In.", "Our list of phases has no other structure of this formula, so none was compared."], "caution": "Some of these results are doubtful; see the notes after them.", "structure": {"cell": {"a": 15.499, "b": 11.88, "c": 15.49, "beta": 93.07}, "sites": [["Ba", "4i", 0.0113, 0, 0.1899], ["Ba", "4i", 0.1903, 0, 0.0187], ["Ba", "4i", 0.3084, 0, 0.4846], ["Ba", "4i", 0.4772, 0, 0.3088], ["Ba", "8j", 0.088, 0.3394, 0.0894], ["Ba", "8j", 0.0889, 0.1588, 0.588], ["Ba", "8j", 0.1505, 0.244, 0.3484], ["Ba", "8j", 0.1573, 0.2675, 0.8445], ["Pt", "4g", 0, 0.124, 0], ["Pt", "4h", 0, 0.3743, 0.5], ["Pt", "4i", 0.0994, 0, 0.4004], ["Pt", "4i", 0.4107, 0, 0.0889], ["In", "4i", 0.2376, 0, 0.2585], ["In", "4i", 0.2478, 0, 0.7506]], "relaxed_in": "r²SCAN", "before_relaxation": {"source": "a calculated one from the Alexandria database", "space_group": "Immm", "cell": {"a": 10.69, "b": 11.301, "c": 11.998}, "sites": [["Ba", "8l", 0, 0.3064, 0.2413], ["Ba", "8m", 0.1786, 0, 0.1618], ["Ba", "8n", 0.2877, 0.3246, 0], ["Pt", "4g", 0, 0.1857, 0], ["Pt", "4i", 0, 0, 0.378], ["In", "2b", 0, 0.5, 0.5], ["In", "2d", 0.5, 0, 0.5]]}}, "values": {"formation_energy_eV_per_atom": -0.577, "energy_above_hull_meV_per_atom": 51, "cohesive_energy_eV_per_atom": 3.46, "band_gap_eV": 0.0, "states_at_fermi_level_per_eV_per_atom": 0.72, "unenhanced_sommerfeld_coefficient_mJ_per_K2_per_mol_of_atoms": 1.71, "density_g_per_cm3": 6.2, "volume_Å3_per_atom": 39.56, "magnetic_order": "ferromagnetic", "kind_of_order_is_decided_in_this_method": true, "net_moment_μB_per_formula_unit": 0.65, "formation_energy_with_spin_orbit_eV_per_atom": -0.554, "band_gap_with_spin_orbit_eV": 0.0, "dimensions_of_bonding": 3, "is_polar": false, "nearest_neighbours_Å": {"Pt–Pt": 2.95, "Ba–Pt": 3.12, "Pt–In": 3.15, "Ba–In": 3.52}, "neighbours": {"Ba1": "3 Pt (2 at 3.29 and 1 at 3.47 Å), 2 In at 3.61 and 4.17 Å and 3 Ba (1 at 3.94 and 2 at 4.13 Å)", "Ba2": "3 Pt (2 at 3.30 and 1 at 3.53 Å), 2 In at 3.75 and 4.29 Å and 5 Ba (1 at 3.94, 2 at 4.14 and 2 at 4.18 Å)", "Ba3 and Ba4": "3 Pt at 3.32 to 3.51 Å, 2 In (1 at 3.61 to 3.75 and 1 at 4.28 to 4.41 Å) and 7 Ba at 3.87 to 4.33 Å", "Ba5": "3 Pt (1 at 3.18, 1 at 3.34 and 1 at 3.36 Å), 4 Ba at 3.78 to 4.09 Å and 1 In at 3.95 Å", "Ba6": "3 Pt (1 at 3.18, 1 at 3.48 and 1 at 3.49 Å), 8 Ba at 3.77 to 4.29 Å and 1 In at 3.91 Å", "Ba7 and Ba8": "2 Pt (1 at 3.12 to 3.15 and 1 at 3.73 to 3.91 Å), 2 In at 3.52 to 3.79 Å and 9 Ba at 4.01 to 4.33 Å", "Pt1 and Pt2": "1 Pt at 2.95 to 2.99 Å and 8 Ba (6 at 3.18 to 3.32 and 2 at 3.73 to 3.91 Å)", "Pt3": "8 Ba at 3.12 to 3.49 Å and 1 In at 3.15 Å", "Pt4": "8 Ba at 3.15 to 3.53 Å", "In1": "1 Pt at 3.15 Å and 8 Ba at 3.52 to 3.75 Å", "In2": "12 Ba at 3.79 to 4.41 Å [icosahedron]"}, "lowest_mixture_of_other_formulas": [{"formula": "Ba2Pt", "space_group": "R-3m", "share_of_atoms": 0.667, "formation_energy_eV_per_atom": -0.723, "structure_is_from": "Alexandria"}, {"formula": "Ba28In11", "space_group": "Imm2", "share_of_atoms": 0.255, "formation_energy_eV_per_atom": -0.395, "structure_is_by_analogy": true}, {"formula": "BaIn", "space_group": "Cmcm", "share_of_atoms": 0.078, "formation_energy_eV_per_atom": -0.579, "structure_is_from": "the Materials Project"}], "energy_above_that_mixture_meV_per_atom": 51}, "notes_on_the_results": {"notes": ["DFT reaches this structure both by itself and after a learned potential has taken the relaxation's first steps. No distortion of lower symmetry was looked for, except any that an order of spins or orbitals brings, so the crystal may be unstable against one.", "The crystal's relaxation began in space group Immm with 18 atoms in the primitive cell, and didn't keep that symmetry.", "DFT often gives a metal weak moments that the real one lacks, so this one's may not be real.", "Its states at the Fermi level have no value with spin–orbit coupling, since the ground state and the further runs with it and without it don't all have the same net moment, which may or may not be the coupling's doing."]}, "run_times": {"relaxation_and_ground_state": ["The learned potential PET-MAD, first guess at the structure, which DFT may not use (18 atoms): 16 s on 4 vCPUs (Intel Xeon).", "Our DFT code, r²SCAN single point, 2 runs (18 atoms, 16 k-points, spin-polarised): 61 to 64 s each on 4 vCPUs (Intel Xeon).", "Our DFT code, r²SCAN single point, 7 runs (light settings): from 20 s (18 atoms, 72 k-points) to 4.3 min (36 atoms, 32 k-points, spin-polarised) on 16 vCPUs, summing to 7.5 min.", "Our DFT code, r²SCAN relaxation, 6 runs: from 23 s (18 atoms, 5×5×5 k-mesh, 5 steps) to 30 min (36 atoms, 75 k-points, spin-polarised, 9 steps) on 16 vCPUs, summing to 34 min.", "Our DFT code, r²SCAN single point with band energies (36 atoms, 75 k-points, bands at 75 k-points, spin-polarised): 15 min on 16 vCPUs (Intel Xeon).", "Our DFT code, r²SCAN single point with density of states (36 atoms, 16 k-points, 128-point k-mesh for the density of states, spin-polarised): 2.8 min on 16 vCPUs (AMD EPYC).", "Our DFT code, r²SCAN+SOC single point with density of states (36 atoms, 16 k-points, 128-point k-mesh for the density of states): 21 min on 16 vCPUs (Intel Xeon).", "Together these used 22 vCPU-hours."]}}